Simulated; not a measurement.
{"material": "amorphous Ge₃₉Sb₂₈Se₃₃", "family": "selector and phase-change alloys", "design": {"base": "Ge", "second": "Sb", "second_percent": 28, "third": "Se", "third_percent": 33, "fourth": null, "fourth_percent": 0}, "nominal_atomic_percent": {"Ge": 39.0, "Sb": 28.0, "Se": 33.0}, "method": "One cell of this glass, which learned potentials quenched from the melt and DFT then relaxed. One cell's values scatter about the glass's. The melts were cooled under a load, which was chosen to bring six trial glasses near their measured densities. So fast a quench leaves more disorder than a real glass has, and the composition may really crystallise or unmix. VASP then calculated the cells in r²SCAN+rVV10 at one k-point, without spin. A cell counts as relaxed if no force is over 0.15 eV/Å. A learned potential proposes how the ions follow a strain or a field, and directions in which it slides are pinned. That can leave one cell's modulus a fifth too high. The moduli are Voigt's averages, an upper bound. Neighbours are counted within 0.4 Å of the sum of their covalent radii but not across four-membered rings, and their means are over the atoms. The mean bond length averages each kind of bond's median. The formation energy is from the elements' crystals and molecules, whose runs had their own cutoff and k-meshes, with no correction. The electrons' responses are plain r²SCAN's. The spectrum is of independent electrons on a finer mesh, with the empty bands raised by HSE06's shift. Tauc's line is fitted where α is 100,000 to 400,000 per cm. The index is at 1550 nm, from that spectrum alone. The index leaves out the defects' absorption, below the Tauc gap or under 0.25 eV in r²SCAN. A nearly gapless cell's index can be a fifth from the others'.", "check_against_measurements": {"summary": "Against measurements on chalcogenide films and glasses, this method's mean error, and its root-mean-square error in a change, were: density 3% low and 4% (32 cases, and 1 with no value); Young's modulus 14% low and 20% (32 cases); index 7% high and 11% (18 cases); dielectric constant κ 4% high and 24% (8 cases, and 2 with no value); Tauc gap 22% low and 29% (27 cases). Over amorphous materials of all sorts, they were 1% high and 2% for 50 bond lengths, and 1% high and 13% for 53 coordination numbers. Between like materials the Tauc gap did no better than predicting no change. There were too few cases to judge dielectric constant κ. No formation energy or thermal conductivity was compared.", "properties": {"density": {"bar": "met", "least_change_taken_as_resolved": "10%"}, "Young's modulus": {"bar": "missed, with an error in a change of 20%, against a bar of 13% and 44% for predicting no change", "least_change_taken_as_resolved": "22%"}, "refractive index": {"bar": "missed, with an error in a change of 11%, against a bar of 3.5% and 22% for predicting no change", "least_change_taken_as_resolved": "13%"}, "mean bond length": {"bar": "missed, with an error in a change of 2.7% among films, against a bar of 2% and 22% for predicting no change", "least_change_taken_as_resolved": "4%"}, "mean coordination number": {"bar": "missed, with an error in a change of 13% (15% among films), against a bar of 10% and 69% for predicting no change", "least_change_taken_as_resolved": "17%"}}, "failed": {"Tauc gap, between like materials": "an error in a change of 29%, against a bar of 9% and 24% for predicting no change"}}, "atoms_in_the_cell": {"Ge": 39, "Sb": 28, "Se": 33}, "density_g_per_cm3": 5.191, "youngs_modulus_gpa": 30.834, "mean_coordination": 3.08, "mean_bond_length_angstrom": 2.579, "formation_energy_ev_per_atom": -0.036, "static_dielectric_constant": 21.063, "refractive_index": 4.12, "tauc_gap_ev": 0.673, "bulk_modulus_gpa": 20.861, "shear_modulus_gpa": 12.297, "electronic_dielectric_constant": 14.067, "hse06_gap_between_levels_at_gamma_ev": 0.791, "failures": [], "structure_from_the_learned_potential": {"cubic_cell_side_angstrom": 14.146, "positions_angstrom": {"Ge": [[8.436, 2.998, 7.799], [1.617, 3.747, 6.203], [13.352, 10.181, 7.368], [12.031, 7.056, 1.798], [13.493, 7.531, 12.14], [2.236, 10.67, 2.814], [0.632, 1.523, 1.645], [2.922, 9.834, 6.635], [13.708, 11.731, 5.468], [0.446, 5.105, 4.537], [4.837, 9.935, 12.261], [8.694, 14.012, 13.385], [2.097, 3.08, 10.256], [9.227, 6.781, 12.922], [7.663, 13.034, 2.824], [4.069, 11.482, 1.373], [3.091, 0.261, 13.284], [10.568, 5.933, 9.078], [12.267, 8.204, 3.992], [4.914, 2.717, 7.78], [0.391, 7.548, 4.692], [0.911, 8.451, 6.885], [2.245, 2.516, 12.72], [2.242, 8.264, 3.248], [9.157, 4.781, 2.095], [13.475, 1.43, 4.596], [7.298, 14.112, 6.412], [4.557, 7.743, 3.877], [10.751, 7.478, 5.864], [3.766, 6.494, 8.323], [8.333, 6.677, 5.907], [1.895, 7.057, 1.195], [5.367, 14.008, 14.065], [5.913, 12.126, 12.558], [2.498, 6.686, 11.722], [11.009, 9.48, 7.289], [11.245, 6.392, 11.492], [13.878, 8.003, 0.445], [3.772, 6.567, 13.804]], "Sb": [[11.807, 4.332, 1.932], [5.573, 5.545, 2.615], [7.3, 3.388, 3.481], [13.846, 13.926, 11.737], [1.988, 1.355, 5.072], [6.042, 8.079, 13.809], [5.665, 9.553, 2.288], [1.24, 8.852, 10.66], [1.009, 0.429, 7.698], [12.592, 12.522, 13.952], [14.068, 10.583, 1.399], [8.189, 10.427, 3.233], [2.329, 12.851, 11.302], [12.061, 10.865, 3.475], [9.437, 3.216, 11.695], [0.119, 3.169, 8.371], [1.13, 4.641, 2.002], [2.278, 10.435, 12.879], [12.233, 3.891, 4.808], [2.238, 12.002, 5.128], [9.895, 8.394, 0.83], [5.094, 13.77, 2.535], [4.296, 3.926, 13.844], [7.398, 11.627, 9.485], [3.656, 3.415, 2.436], [11.245, 11.572, 10.32], [5.534, 9.288, 9.727], [7.838, 10.073, 6.057]], "Se": [[6.205, 12.031, 6.949], [3.89, 4.578, 6.573], [8.288, 11.741, 12.625], [10.472, 0.833, 12.156], [10.023, 11.467, 6.403], [6.947, 1.468, 13.294], [8.636, 0.637, 8.216], [8.325, 4.717, 13.939], [4.907, 8.514, 6.119], [11.808, 10.43, 12.576], [8.775, 0.079, 4.605], [8.574, 7.069, 2.642], [5.491, 1.429, 5.869], [3.534, 1.388, 9.184], [12.21, 6.327, 7.419], [6.578, 3.837, 9.027], [10.284, 9.28, 9.573], [1.292, 6.575, 8.295], [3.714, 4.957, 10.372], [8.441, 6.7, 8.352], [14.08, 1.968, 13.362], [12.788, 13.888, 6.304], [13.691, 11.429, 9.374], [0.557, 5.39, 12.227], [10.492, 3.445, 8.928], [3.487, 10.692, 8.785], [8.788, 4.086, 5.586], [1.963, 13.69, 1.111], [11.777, 4.163, 12.183], [9.506, 13.748, 1.435], [5.723, 13.287, 10.461], [7.418, 7.271, 11.487], [12.834, 0.331, 2.581]]}}, "structure_relaxed_by_dft": {"cubic_cell_side_angstrom": 14.145, "positions_angstrom": {"Ge": [[8.482, 2.727, 7.546], [1.691, 3.802, 6.149], [13.337, 10.17, 7.4], [12.053, 7.092, 1.724], [13.499, 7.544, 12.118], [2.302, 10.598, 2.839], [0.576, 1.411, 1.565], [2.82, 10.024, 6.731], [13.654, 11.761, 5.489], [0.42, 5.131, 4.503], [4.81, 9.972, 12.361], [8.691, 14.06, 13.539], [2.119, 3.061, 10.272], [9.234, 6.863, 12.733], [7.68, 13.039, 2.945], [4.152, 11.464, 1.433], [3.035, 0.487, 13.306], [10.537, 5.813, 8.961], [12.336, 8.234, 3.938], [5.027, 2.725, 7.754], [0.45, 7.595, 4.656], [0.934, 8.482, 6.89], [2.04, 2.794, 12.875], [2.417, 8.194, 3.308], [9.265, 4.71, 1.831], [13.402, 1.429, 4.566], [7.408, 14.042, 6.662], [4.689, 7.503, 4.127], [10.891, 7.481, 5.825], [4.037, 6.486, 8.232], [8.448, 7.007, 5.721], [1.946, 7.058, 1.212], [5.28, 14.112, 0.013], [5.865, 12.162, 12.739], [2.509, 6.624, 11.727], [11.006, 9.477, 7.266], [11.252, 6.409, 11.342], [13.923, 8.012, 0.413], [3.809, 6.573, 13.815]], "Sb": [[11.958, 4.358, 1.76], [5.63, 5.292, 2.33], [7.469, 3.297, 3.201], [13.772, 13.821, 11.716], [1.929, 1.367, 5.048], [6.035, 8.097, 13.854], [5.612, 9.442, 2.403], [1.287, 8.848, 10.675], [1.012, 0.487, 7.708], [12.544, 12.391, 13.928], [14.073, 10.541, 1.464], [8.157, 10.379, 3.24], [2.364, 12.996, 11.305], [12.006, 10.886, 3.493], [9.494, 3.146, 11.523], [0.222, 3.278, 8.326], [1.137, 4.615, 1.945], [2.252, 10.564, 12.891], [12.141, 3.927, 4.674], [2.17, 12.057, 5.058], [9.867, 8.398, 0.752], [5.087, 13.75, 2.645], [4.661, 4.026, 14.038], [7.233, 11.6, 9.483], [3.624, 3.281, 2.479], [11.132, 11.511, 10.324], [5.308, 9.354, 9.773], [7.752, 9.959, 6.073]], "Se": [[6.104, 12.078, 7.093], [4.015, 4.538, 6.42], [8.239, 11.765, 12.945], [10.493, 0.813, 12.265], [9.955, 11.426, 6.383], [6.956, 1.523, 13.421], [8.642, 0.341, 8.56], [8.338, 4.837, 13.726], [4.77, 8.713, 6.307], [11.727, 10.313, 12.568], [8.828, 0.001, 4.776], [8.67, 6.959, 2.548], [5.666, 1.391, 5.907], [3.545, 1.395, 9.07], [12.279, 6.245, 7.402], [6.689, 3.622, 9.088], [10.211, 9.224, 9.514], [1.526, 6.62, 8.253], [3.746, 4.925, 10.388], [8.448, 6.672, 8.174], [13.892, 1.814, 13.273], [12.721, 13.939, 6.345], [13.614, 11.412, 9.427], [0.536, 5.393, 12.305], [10.507, 3.334, 8.933], [3.313, 10.921, 8.895], [8.179, 4.555, 5.382], [1.895, 13.589, 1.018], [11.787, 4.194, 12.112], [9.499, 13.937, 1.611], [5.676, 13.298, 10.623], [7.37, 7.323, 11.378], [12.771, 0.249, 2.592]]}}, "run_times": ["melt and quench on a learned NEP in LAMMPS, and an anneal on PET-MAD-S 1.6, 6 runs (100 atoms): 1,299 to 1,383 s each on 4 vCPUs (AMD EPYC).", "r²SCAN+rVV10 relaxation in VASP, 6 runs (100 atoms): 438 to 1,262 s each on 16 vCPUs (AMD EPYC).", "r²SCAN response to a field in VASP, with no result, 2 runs: 84 to 92 s each on 16 vCPUs (AMD EPYC).", "r²SCAN+rVV10 elastic constants in VASP, 6 runs (100 atoms): 588 to 1,357 s each on 16 vCPUs (AMD EPYC).", "HSE06 levels in VASP, 4 runs (100 atoms): 154 to 244 s each on 16 vCPUs (AMD EPYC).", "r²SCAN optical spectrum in VASP, 4 runs (100 atoms): 397 to 564 s each on 16 vCPUs (AMD EPYC).", "r²SCAN response to a field in VASP, 2 runs (100 atoms): 2,522 to 3,357 s each on 16 vCPUs (AMD EPYC).", "r²SCAN+rVV10 force constants in VASP, 2 runs (100 atoms): 683 to 711 s each on 16 vCPUs (AMD EPYC)."]}